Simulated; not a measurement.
{"formula": "PuMg2CrH8", "space_group": "P-3m1", "property": "band gap", "method": {"name": "HSE06, without phonons or spin–orbit coupling", "program": "dft"}, "notes": ["HSE06 exaggerates a metal's splitting of the spins, and can make a half-metal of one that really has no such gap, or no moments.", "The remaining notes are on the crystal's structure and ground state.", "A partly filled 5f shell has several states in r²SCAN, and a calculation can end in one that is up to 0.1 eV per atom above the lowest, with another gap and another ranking of the magnetic orders. In our tests, r²SCAN's volumes for metals with moments on plutonium ran from 6% too small to 10% too large.", "The ground state's moments on plutonium are the spins alone, without the orbital moments that spin–orbit coupling brings. The real moments on plutonium, and their order, may be quite different, and in many such metals they vanish.", "DFT can miss strong correlation in the 5f bands of plutonium, so the real states at the Fermi level may be quite different.", "r²SCAN can give a metal moments that are too large, or that the real one lacks, and can choose the wrong order.", "r²SCAN puts the magnetic metals Cr, Fe and Co too low in energy beside many of their compounds, so this crystal's energy above the hull may be too high."], "caution": "Some of these results are doubtful; see the notes after them.", "structure": {"cell": {"a": 4.567, "c": 6.008}, "sites": [["Pu", "1a", 0, 0, 0], ["Mg", "2d", "1/3", "2/3", 0.3737], ["Cr", "1b", 0, 0, 0.5], ["H", "2d", "1/3", "2/3", 0.0495], ["H", "6i", 0.1687, 0.8313, 0.668]], "relaxed_in": "r²SCAN", "starting_structure": "a calculated one from the Alexandria database"}, "values": {"band_gap_eV": 0.0, "gap_of_one_spin_eV": 2.86}, "ground_state": {"method": "r²SCAN", "program": "dft", "energy_above_hull_meV_per_atom": 58, "band_gap_eV": 0.0, "band_gap_with_spin_orbit_eV": 0.0, "magnetic_order": "ferrimagnetic"}, "notes_on_the_results": {"notes": ["It is a half-metal in HSE06: the minority spin has a gap of 2.86 eV, with the Fermi level about 1.3 eV above the gap's lower edge.", "HSE06's state is the lower of two that were found with the d or f orbitals filled differently, by 2 meV per atom.", "In r²SCAN it is a half-metal too."], "on_the_method": {"known_error": "In our tests HSE06 and r²SCAN disagreed on which magnets are half-metals, as on Co₂MnSi and Co₂FeSi, and we have no test of one spin's gap against measurement."}}, "run_times": {"this_property": ["HSE06 single point with band energies, 4 runs (12 atoms, 144 k-points, bands at 5 k-points, spin-polarised): 3.0 to 8.6 min each on 16 vCPUs (Intel Xeon), summing to 26 min.", "PBEsol+U single point, 3 runs (12 atoms, 36 k-points, spin-polarised): 7 to 8 s each on 4 vCPUs (Intel Xeon), summing to 23 s.", "PBEsol+U search for the lowest filling of the orbitals (12 atoms, 36 k-points, spin-polarised, light settings): 59 s on 4 vCPUs (Intel Xeon).", "Together these used 7.1 vCPU-hours."]}}